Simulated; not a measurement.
{"formula": "Ba2InF8", "space_group": "P-1", "property": "electric field gradients and quadrupole couplings", "method": {"name": "r²SCAN", "program": "dft", "known_error": "In our tests on 74 crystals, none a known magnet or with a U, 83 quadrupole couplings lay typically 10% from the measured ones, but small ones can be far off, and in four salts with nearly degenerate d orbitals Fe's Mössbauer splittings were mostly 1.6 to 3 times too large."}, "notes": ["The gradients are for atoms at rest. Vzz is the tensor's principal value of largest size. A coupling is the size of eQVzz/h, for the isotope's tabulated quadrupole moment Q (Stone, IAEA, INDC(NDS)-0833, 2021). A site's number counts its element's sites in the structure's order.", "Spin–orbit coupling is left out, which can move the gradients at and beside In. In our tests it moved some heavy elements' by next to nothing, and Bi's in Bi₂Se₃ by over half.", "The gradients are those of the magnetic state, whose order, uneven filling of the orbitals or slight distortion can give a site a gradient or an asymmetry that the structure's symmetry forbids. Where it makes a site's atoms differ, the largest is given. An NQR line leaves out the hyperfine field of that order, which would split it.", "The remaining notes are on the crystal's structure and ground state.", "Where the moments lie on non-metals, the gap in r²SCAN can be far narrower than a hybrid functional's.", "r²SCAN can choose the wrong magnetic order, or give one to a crystal that really has none."], "caution": "The crystal's structure or ground state is in some doubt; see the notes after the results.", "values": {"sites": {"Ba": {"Vzz_1e21_V_per_m2": 6.87, "asymmetry": 0.59, "isotope": "137Ba", "quadrupole_coupling_size_MHz": 39.2, "highest_NQR_line_MHz": 20.7}, "In": {"Vzz_1e21_V_per_m2": -6.59, "asymmetry": 0.42, "Vzz_axis": "at 37° to its shortest bond (to F)", "isotope": "115In", "quadrupole_coupling_size_MHz": 123, "highest_NQR_line_MHz": 20.2}, "F1": {"Vzz_1e21_V_per_m2": 7.01, "asymmetry": 0.41}, "F2": {"Vzz_1e21_V_per_m2": 7.44, "asymmetry": 0.31}, "F3": {"Vzz_1e21_V_per_m2": 24.7, "asymmetry": 0.15}, "F4": {"Vzz_1e21_V_per_m2": 8.25, "asymmetry": 0.36}}}, "structure": {"cell": {"a": 4.763, "b": 5.683, "c": 7.408, "alpha": 113.99, "beta": 106, "gamma": 89.5}, "sites": [["Ba", "2i", 0.2358, 0.3428, 0.7204], ["In", "1a", 0, 0, 0], ["F", "2i", -0.0079, 0.2271, 0.3061], ["F", "2i", 0.1988, 0.727, 0.0965], ["F", "2i", 0.3834, 0.8698, 0.5161], ["F", "2i", 0.3711, 0.241, 0.0633]], "relaxed_in": "r²SCAN", "starting_structure": "a calculated one from the Alexandria database"}, "ground_state": {"method": "r²SCAN", "program": "dft", "energy_above_hull_meV_per_atom": 70, "magnetic_order": "ferromagnetic", "kind_of_order_is_decided_in_this_method": false}, "notes_on_the_results": {"notes": ["By Löwdin's projections, In's p orbital along the axis of Vzz holds 0.36 electrons, and the two across it 0.32 each on average. These counts move charge from anions to cations, so they compare only between sites with like neighbours, and to about 0.03 electron. In our tests an imbalance of under 0.2 electron followed the gradient poorly.", "The remaining notes are on the crystal's structure and ground state.", "The crystal's relaxation moved far from the starting structure.", "The magnetic order is undecided, since the lowest states are too close to rank with confidence."]}, "run_times": {"this_property": ["r²SCAN single point with electric field gradients (11 atoms, 240 k-points, spin-polarised): 27 s on 16 vCPUs (AMD EPYC).", "r²SCAN single point (11 atoms, 240 k-points, spin-polarised): 31 s on 16 vCPUs (AMD EPYC).", "Together these used 15 vCPU-minutes."]}}